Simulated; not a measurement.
{"series": "Mo(PF3)3*, on the clean faces of conductors", "what_changes": "the face", "about": "These values are gathered from the members' own records, and the series may have further members that aren't given here. A pair of members is compared in the methods that have both. The methods disagree on it if two put it in opposite orders, each by more than any stated margin, and it's otherwise too close to tell if one is within that margin. Signs are counted likewise. A percentage is null where the mean size is within the margin. Agreement between methods doesn't show that they're right.", "quantities": [{"quantity": "the energy of Mo(solid) + 9 HF(g) + 3 PH3(g) → Mo(PF3)3* + 9 H2(g), in eV", "methods_and_checks": ["Plane-wave PAW DFT. rev-vdW-DF2 made the structures and vibrations, from starts that learned potentials proposed, and r²SCAN+rVV10, optB88-vdW and RPBE are single points on those structures. optB88-vdW is close kin to rev-vdW-DF2, so their agreement shows little, and RPBE has no dispersion, so it binds large fragments too weakly. A star marks what is adsorbed. Each fragment is alone in its cell on a clean face, where a film that grows is crowded and rough. Energies are electronic, with no zero-point energy unless they say so. Against 9 binding energies of H, O and small molecules on Ru, Rh and Ir, derived from measurements, the mean absolute error was 0.33 eV (29% of the mean size) in rev-vdW-DF2, 0.49 (43%) in r²SCAN+rVV10, 0.33 (29%) in optB88-vdW and 0.29 (25%) in RPBE. In rev-vdW-DF2, all of them were too strong. RPBE's error is mostly that of NH₃ and two alkanes, which it binds too weakly or not at all. In rev-vdW-DF2, 7 differences between them of over 0.2 eV (0.61 on average) were 25% off, and 100% had the right sign. So rev-vdW-DF2 missed our pass mark (0.2 eV and 25%, with differences under 50% off and 85% right in sign). Trends between faces are barely tested. No measured case had a halogen, a precursor or a large ligand, or was on Mo or a compound. In all 26 whole reactions that were checked against tabulated enthalpies (of metal halides, carbonyls and RuO₄), all four methods put the way from the gaseous precursor to the film too far uphill, by a mean 1.6 to 1.9 eV a molecule (47% to 57% of the mean size). Their spread doesn't show this error, and how it's shared among the steps is unknown."], "members": [{"member": "Mo(110)", "rev-vdW-DF2": -7.4, "r²SCAN+rVV10": -8.39, "optB88-vdW": -7.9, "RPBE": -4.38}, {"member": "Mo₃Si(110)", "rev-vdW-DF2": -7.48, "r²SCAN+rVV10": -8.31, "optB88-vdW": -7.94, "RPBE": -4.51}, {"member": "Mo₅Si₃(110)", "rev-vdW-DF2": -7.15, "r²SCAN+rVV10": -8.0, "optB88-vdW": -7.62, "RPBE": -4.26}, {"member": "hexagonal MoSi₂(10-11)", "rev-vdW-DF2": -7.36, "r²SCAN+rVV10": -8.22, "optB88-vdW": -7.84, "RPBE": -4.59}, {"member": "tetragonal MoSi₂(110)", "note": "It has a ligand that touches its Mo only by another atom than the usual P, which is 3.66 Å away.", "rev-vdW-DF2": -7.48, "r²SCAN+rVV10": -8.23, "optB88-vdW": -7.99, "RPBE": -4.45}, {"member": "tetragonal MoSi₂(112)", "rev-vdW-DF2": -7.4, "r²SCAN+rVV10": -8.31, "optB88-vdW": -7.81, "RPBE": -4.55}, {"member": "β-Mo₂N(001)", "rev-vdW-DF2": -7.14, "r²SCAN+rVV10": -8.15, "optB88-vdW": -7.74, "RPBE": -4.31}], "agreement": {"margin": 0.05, "all methods but RPBE": {"on_each_member's_sign": {"agree": 7, "disagree": 0}, "on_each_pair's_order": {"agree": 11, "disagree": 3, "too_close_to_tell": 7}}, "all methods": {"on_each_member's_sign": {"agree": 7, "disagree": 0}, "on_each_pair's_order": {"agree": 10, "disagree": 7, "too_close_to_tell": 4}}, "r²SCAN+rVV10 against rev-vdW-DF2": {"on_each_member's_sign": {"agree": 7, "disagree": 0}, "on_each_pair's_order": {"agree": 11, "disagree": 3, "too_close_to_tell": 7}, "mean_difference": -0.886, "mean_absolute_difference_as_percent_of_the_mean_size": 12.1, "mean_absolute_difference_in_changes_between_members_as_percent_of_their_mean_size": 67.4}, "optB88-vdW against rev-vdW-DF2": {"on_each_member's_sign": {"agree": 7, "disagree": 0}, "on_each_pair's_order": {"agree": 15, "disagree": 0, "too_close_to_tell": 6}, "mean_difference": -0.49, "mean_absolute_difference_as_percent_of_the_mean_size": 6.7, "mean_absolute_difference_in_changes_between_members_as_percent_of_their_mean_size": 40.7}, "RPBE against rev-vdW-DF2": {"on_each_member's_sign": {"agree": 7, "disagree": 0}, "on_each_pair's_order": {"agree": 12, "disagree": 3, "too_close_to_tell": 6}, "mean_difference": 2.91, "mean_absolute_difference_as_percent_of_the_mean_size": 39.6, "mean_absolute_difference_in_changes_between_members_as_percent_of_their_mean_size": 74.4}}}]}